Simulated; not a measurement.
{"material": "amorphous Al₄₃Y₂₇Si₁₆Ta₁₄ oxide", "family": "silicate, aluminate and oxynitride glasses", "design": {"Al": 43, "Mg": 0, "Sr": 0, "La": 0, "Y": 27, "Sc": 0, "Ta": 14, "Ti": 0, "nitrogen": 0}, "nominal_atomic_percent": {"Al": 15.81, "Y": 9.93, "Si": 5.88, "Ta": 5.15, "O": 63.23}, "method": "A learned potential (a NEP fitted to r²SCAN) cooled 16 melts of about 399 atoms from 3400 K at 7 K/ps in LAMMPS. Anions were kept from pairing in the melts, and any percentage of N in the name is of the anions. The densities and neighbours are the potential's, at 300 K, over the 16 that stayed amorphous. The mean coordination counts the anions around a cation, which lie within 2.4 Å of Al, 2.1 Å of Si, 2.6 Å of Ta and 3 Å of Y. The neighbours are counted in the same way. The rest are means over small cells, which the potential quenched faster. r²SCAN in the DFT code relaxed the atoms without spin, in a cell whose volume the potential had set, and HSE06 was run on the result. A gap lies between a cell's highest filled and lowest empty levels at Γ, so tail and defect states count. The formation energy is from the elements' crystals and O₂ and N₂ molecules, with no correction. The quench is many orders of magnitude faster than any real melt's, and the glass has no hydrogen or pores, so a deposited film may be denser or lighter. This composition may crystallise or unmix when it is really melted.", "check_against_measurements": {"summary": "This method's density was compared with 56 measurements on bulk silicate, aluminate and oxynitride glasses, of which 23 were new after the potential's last refit. It was 4% low on average and 11% low at worst, in the only glass with Ta, and a change between two glasses was off by 3.7% (root mean square). Only one glass had Ti, and every one with nitrogen also had Mg, Sr, Sc, Y or La. The number density is the same quantity over the known mean mass, so it has the same errors. No deposited film was compared, and nor was any gap, formation energy or coordination number.", "properties": {"density": {"bar": "met", "least_change_taken_as_resolved": "8%"}, "number density": {"bar": "met", "least_change_taken_as_resolved": "8%"}}}, "density_g_per_cm3": {"mean": 4.368, "standard_error": 0.011}, "atoms_per_nm3": {"mean": 76.949, "standard_error": 0.248}, "mean_coordination": {"mean": 5.14, "standard_error": 0.01}, "formation_energy_ev_per_atom": {"mean": -3.25, "standard_error": 0.006}, "r2scan_gap_ev": {"mean": 4.205, "standard_error": 0.054}, "hse06_gap_ev": {"mean": 5.371, "standard_error": 0.051}, "each_glass_density_g_per_cm3": [4.4, 4.324, 4.404, 4.341, 4.407, 4.4, 4.407, 4.402, 4.334, 4.304, 4.332, 4.305, 4.336, 4.436, 4.41, 4.341], "neighbours": {"Al": {"O": {"number": 4.364, "distance_angstrom": 1.812}}, "Si": {"O": {"number": 4.016, "distance_angstrom": 1.637}}, "Ta": {"O": {"number": 5.653, "distance_angstrom": 1.998}}, "Y": {"O": {"number": 6.772, "distance_angstrom": 2.378}}}, "small_cells": {"asked": 6, "relaxed": 6, "with_hse06": 6, "whose_relaxation_ended_early": 0, "with_crystalline_order": 0}, "run_times": ["a learned potential's quench at 7 K/ps in LAMMPS, 4 melts to a run, 4 runs (397 to 402 atoms): 2,937 to 3,969 s each on 4 vCPUs (AMD EPYC, Intel Xeon).", "a learned potential's quench of 6 small cells in LAMMPS (79 atoms): 187 s on 4 vCPUs (AMD EPYC).", "r²SCAN relaxation, 6 runs (79 to 81 atoms): 34 to 98 s each on 16 vCPUs (Intel Xeon).", "r²SCAN single point, 6 runs (79 to 81 atoms): 11 to 17 s each on 16 vCPUs (Intel Xeon).", "HSE06 single point, 6 runs (79 to 81 atoms): 19 to 41 s each on 16 vCPUs (Intel Xeon)."]}